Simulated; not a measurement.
{"formula": "RbAgSe3", "space_group": "C2/c", "property": "electric field gradients and quadrupole couplings", "method": {"name": "r²SCAN+rVV10", "program": "dft", "known_error": "In our tests on 74 crystals, 83 quadrupole couplings of various elements lay typically 10% from the measured ones, and within 25% four times in five, though small ones can be far off."}, "notes": ["The gradients are for atoms at rest. Vzz is the tensor's principal value of largest size. A coupling is the size of eQVzz/h, for the isotope's tabulated quadrupole moment Q (Stone, IAEA, INDC(NDS)-0833, 2021). A site's number counts its element's sites in the structure's order.", "The remaining notes are on the crystal's structure and ground state.", "r²SCAN+rVV10 puts Cu's and Ag's filled d levels too high, so such a compound's gap is typically 0.6 to 1.1 eV too narrow, and can close."], "values": {"sites": {"Rb": {"Vzz_1e21_V_per_m2": 2.28, "asymmetry": 0.1, "Vzz_axis": "at 74° to its shortest bond (to Se)", "isotope": "87Rb", "quadrupole_coupling_size_MHz": 7.34, "highest_NQR_line_MHz": 3.68}, "Ag": {"Vzz_1e21_V_per_m2": -18.2, "asymmetry": 0.03}, "Se1": {"Vzz_1e21_V_per_m2": -60.2, "asymmetry": 0.35}, "Se2": {"Vzz_1e21_V_per_m2": 50.5, "asymmetry": 0.41}}}, "structure": {"cell": {"a": 6.541, "b": 11.874, "c": 7.79, "beta": 105.54}, "sites": [["Rb", "4e", 0, 0.1668, 0.25], ["Ag", "4e", 0, 0.4568, 0.25], ["Se", "4e", 0, 0.8032, 0.25], ["Se", "8f", 0.2414, 0.4237, 0.0554]], "relaxed_in": "r²SCAN+rVV10", "starting_structure": "a calculated one from the Alexandria database"}, "ground_state": {"method": "r²SCAN+rVV10", "program": "dft", "energy_above_hull_meV_per_atom": 37, "magnetic_order": "none"}, "run_times": {"this_property": ["r²SCAN+rVV10 single point with electric field gradients (10 atoms, 180 k-points): 11 s on 16 vCPUs (Intel Xeon)."]}}